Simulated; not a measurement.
{"formula": "Sr4Fe2WMoO12", "space_group": "P-1", "property": "magnetic ground state among collinear orders", "method": {"name": "r²SCAN+U (U = 2.5 eV on Fe, 3 eV on W and 2.7 eV on Mo)", "program": "dft", "known_error": "On oxides and halides with a U in our tests, it told rightly whether a magnet has a net moment or is an antiferromagnet in 158 of 184, missed measured ordered moments by 0.3 μB on average, and gave an order to 10 of 11 that really have none. Its competing phases and elements may have used one too. Put on one zero, their energies agreed within 0.13 meV per atom in nine of ten, but about one magnetic run in fifty ended in another state."}, "notes": ["The moments are spins alone, and a site's is that within a sphere whose radius is about 0.4 of its atom's shortest bond. That holds only a third to three quarters of a 4d or 5d ion's spin.", "A label such as O1 counts that element's sites, in the structure's order.", "The values with spin–orbit coupling rest on a further run, with no atom moved and the spins started along c. All the others leave it out.", "The gap in r²SCAN+U may be too narrow, but a U on Mo or W can also open a gap in a crystal that is really a metal."], "caution": "Some of these results are doubtful; see the notes after them.", "values": {"magnetic_order": "antiferromagnetic", "kind_of_order_is_decided_in_this_method": true, "net_moment_μB_per_formula_unit": 0.0, "site_moments_μB": {"Fe": [3.88, -3.88], "Mo": [0.91, -0.91], "O1": [0.11, -0.11], "O2": [0.05, -0.05], "O3": [0.05, -0.05], "O4": [0.11, -0.11], "O5": [0.06, -0.06], "O6": [0.11, -0.11]}, "with_spin_orbit": {"sizes_of_spin_moments_μB": {"Fe": 3.88, "Mo": 0.91}}, "without_it_on_the_same_k_points": {"sizes_of_spin_moments_μB": {"Fe": 3.88, "Mo": 0.91}}, "list_of_orders": [{"order": "the ground state's order (spins opposed in all of the Fe–Mo pairs at 3.91 Å, all at 4.01 Å and 1/5 of the Fe–Fe pairs at 5.63 Å)", "energy_meV_per_magnetic_atom": -106}, {"order": "Fe opposed to Mo (spins opposed in all of the Fe–Mo pairs at 3.91 Å, all at 4.01 Å and none of the Fe–Fe pairs at 5.63 Å)", "energy_meV_per_magnetic_atom": -102}, {"order": "spins opposed in half of the Fe–Mo pairs at 3.91 Å, all at 4.01 Å and 2/5 of the Fe–Fe pairs at 5.63 Å", "energy_meV_per_magnetic_atom": -90}, {"order": "parallel spins (1.1 μB on Mo)", "energy_meV_per_magnetic_atom": 0}]}, "structure": {"cell": {"a": 5.577, "b": 5.627, "c": 9.659, "alpha": 89.69, "beta": 73.44, "gamma": 60.22}, "sites": [["Sr", "2i", 0.2462, 0.3732, 0.1329], ["Sr", "2i", 0.2526, 0.8708, 0.6183], ["Fe", "2i", 0.494, 0.7553, 0.2572], ["W", "1a", 0, 0, 0], ["Mo", "1g", 0, 0.5, 0.5], ["O", "2i", 0.2436, 0.326, 0.628], ["O", "2i", 0.2444, 0.8263, 0.119], ["O", "2i", 0.2129, 0.655, 0.8678], ["O", "2i", 0.22, 0.1288, 0.361], ["O", "2i", 0.2678, 0.1097, 0.8936], ["O", "2i", 0.2885, 0.5931, 0.3829]], "relaxed_in": "r²SCAN+U (U = 2.5 eV on Fe, 3 eV on W and 2.7 eV on Mo)", "starting_structure": "a calculated one from the Materials Project"}, "ground_state": {"method": "r²SCAN+U", "program": "dft", "energy_above_hull_meV_per_atom": 1}, "notes_on_the_results": {"notes": ["By their coarse meshes of k-points, the list's energies can be several meV off.", "Spins are opposed in all of the Fe–Mo pairs at 3.90 Å and in all at 3.92 Å. The spins form alternating (001) layers, 2.2 to 4.7 Å apart. The pairs that O bridges at over 140° are Fe–O–Mo at 3.90 to 3.95 Å (163 to 167°), all opposed.", "This is the lowest state found from 25 collinear starts. The list's distances and energies, per Fe or Mo atom, are from rougher runs with fewer k-points, on the structure relaxed from parallel spins. With the two compared states relaxed and with the full k-points, this state lies 121 meV per Fe or Mo atom below parallel spins. The list leaves out further states, from −85 up.", "The electrons with a U may settle in several states, and this is the lowest that a search found in this cell."]}}